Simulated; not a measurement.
{"property": "XPS core-level shifts at a defect", "host": "hafnon, HfSiO₄", "formula": "HfSiO4", "space_group": "I4_1/amd", "defect": "N on a site of O next to an interstitial H", "symbol": "N_O–H_i(0)", "charge": 0, "series": ["Core-level shifts of N in hafnon, HfSiO₄", "Core-level shifts of the host's atoms around a guest on a site of O next to an interstitial H in hafnon, HfSiO₄"], "method": "Every value is calculated by DFT, and not measured, in the plane-wave PAW program VASP 6.6.1. The cell has 180 sites, on a lattice from r²SCAN in our DFT code, with one mean-value k-point, a cutoff of 410 eV and the PAW files H, Hf_sv_GW, N, O and Si_GW. The start is the lowest state of this charge in an earlier search of many sites, shapes and spins, in r²SCAN and HSE06. Its relaxation is in the meta-GGA r²SCAN, as a closed shell. That state's bonds, charges and core levels are used to choose at most three atoms, within 5.5 Å of the defect. On that structure, r²SCAN, the screened hybrid HSE06 and the GGA PBEsol give each one's binding energy as the difference of two total energies (ΔSCF), without and with a whole core hole. Its electron leaves the cell, the valence electrons relax, and the atoms and the other core electrons are held. The hole has no spin, and there is no spin–orbit coupling. Such an energy holds a constant of the PAW file, so only its shift is given, from a reference in the same supercell. Our own code aligns each cell with the perfect one by its far atoms' core levels, and takes out the potential of a charged defect's images, as Kumagai and Oba's point charges (Phys. Rev. B 89, 195205) in the crystal's calculated static permittivity. Bader charges are from critic2, with the smooth valence density summed in the whole density's basins, so they can differ from all-electron ones. The warm-ups start from neutral atoms' density, which in a charged cell draws a harmless warning from VASP's mixer (BRMIX).", "definitions": "A positive shift is to a higher binding energy. It's that between two peaks of one sample, with one Fermi level, in the limit of few defects. A defect that moves the Fermi level also moves all the peaks together, which isn't counted. A charged defect's own potential is counted, with no screening by free carriers or by a nearby defect of the other sign. The initial-state part is from the Kohn–Sham core level in the ground state, and the screening part is the rest, which is negative where the electrons screen the hole better than at the reference. The final state is the one that an SCF with a closed shell reached, and there are no satellites, widths or intensities. Few atoms lie beside a dilute defect, so a shift doesn't show that its peak could be seen. A small v is a vacancy.", "lab_check": "This method missed its lab check, whose mark was a mean miss of 25%. On 36 shifts of a host's atom with one or two known bonds changed, r²SCAN's mean miss was 0.63 eV, or 56% of the measured shifts' mean size (59% in HSE06 and 52% in PBEsol). Of the 34 that were measured at 0.3 eV or more, it gave 33 the right sign and 1 almost no shift, but it gave the smaller shift of Si–H in silicon the wrong sign. All are lines of O, C, Si, Ge or As, so no metal's line was checked, and none was measured at a lone defect in a bulk crystal. They are of the same bond at a surface, at an interface or in a film, where its strain, screening and charge differ. Our shift was too large in 13 of the 14 where our defect was charged (mostly O–H), and too small in 15 of the 22 where it was neutral. On 6 shifts between two forms of a guest, mostly in heavily doped or implanted samples, r²SCAN's mean miss was 2.55 eV (89%), with every sign right. Most of that miss is from two shifts in SiO₂ between forms of opposite charge, which it made about 2.5 times too large.", "known_error": "In our tests in r²SCAN, a cell about twice as large moved 35 shifts at 16 charged defects by a mean 0.02 eV (1.5% of their mean size) and at most 0.08, and 12 shifts at 6 neutral ones by a mean 0.04 eV (6%) and at most 0.15, at a deep defect in silicon. A cutoff of 600 eV with harder PAW files for the light elements moved 20 shifts by a mean 0.01 eV (0.7%). Like atoms' core levels in the perfect cells differ by up to 0.04 eV, and mostly by under 0.01, so a shift of under 0.1 eV means little. Searching 61 defects again, with three times the random moves, found a lower state at 7 of their 183 stable charges (4%).", "notes": ["H has no core level.", "In our tests on a few gas molecules, this PAW file for Hf, with its frozen core, made Hf 4f shifts from the HfO₂ molecule's line about 0.3 eV (19%) larger than all-electron ΔSCF's in PySCF."], "lines": [{"line": "N 1s", "atom": "N2", "which": "the defect's own N", "neighbours_in_r²SCAN": "1 H at 1.03 Å, 1 Si at 1.70 Å and 2 Hf at 2.17 to 2.29 Å", "Bader_charge_in_r²SCAN_e": -1.79, "against": "the line of N_O(-1) in the same crystal", "shift_eV": {"r²SCAN": 2.26, "HSE06": 2.28, "PBEsol": 2.09}, "agreement_between_methods": "The three methods agree on the sign. They span 0.19 eV, or 9% of their mean size.", "parts_in_r²SCAN_eV": {"initial_state": 1.72, "screening": 0.54}, "alignment_and_images_included_in_r²SCAN_eV": 0.29, "reference_sites_in_r²SCAN": [{"neighbours": "1 Si at 1.64 Å and 2 Hf at 2.02 to 2.14 Å", "Bader_charge_e": -1.89}]}, {"line": "Hf 4f", "atom": "Hf5", "which": "the Hf whose bonds the defect changes most, or one of several such, which is on or near a site of its own, 2.2 Å from the nearest part of the defect", "neighbours_in_r²SCAN": "7 O at 2.09 to 2.31 Å, 1 N at 2.17 Å and 1 H at 2.40 Å", "Bader_charge_in_r²SCAN_e": 2.7, "against": "the line of Hf in the perfect crystal", "shift_eV": {"r²SCAN": -0.21, "HSE06": -0.22, "PBEsol": -0.2}, "agreement_between_methods": "The three methods agree on the sign. They span 0.02 eV, or 10% of their mean size.", "parts_in_r²SCAN_eV": {"initial_state": -0.17, "screening": -0.04}, "alignment_and_images_included_in_r²SCAN_eV": 0.01, "reference_sites_in_r²SCAN": [{"neighbours": "8 O at 2.12 to 2.26 Å", "Bader_charge_e": 2.74}]}, {"line": "O 1s", "atom": "O4", "which": "of the O at and around the defect, the one with the largest initial-state shift, which is on or near a site of its own, 2.1 Å from the nearest part of the defect", "neighbours_in_r²SCAN": "1 Si at 1.63 Å and 2 Hf at 2.14 to 2.29 Å", "Bader_charge_in_r²SCAN_e": -1.49, "against": "the line of O in the perfect crystal", "shift_eV": {"r²SCAN": 0.09, "HSE06": 0.09, "PBEsol": 0.1}, "agreement_between_methods": "The three methods agree that it's within 0.1 eV of zero. They span 0.01 eV.", "parts_in_r²SCAN_eV": {"initial_state": 0.15, "screening": -0.06}, "alignment_and_images_included_in_r²SCAN_eV": 0.01, "reference_sites_in_r²SCAN": [{"neighbours": "1 Si at 1.62 Å and 2 Hf at 2.12 to 2.26 Å", "Bader_charge_e": -1.48}]}], "structure_in_r²SCAN": {"shape": "One H lies between the sites, with 1 N at 1.03 Å, 4 O at 2.12 to 2.46 Å, 1 Si at 2.13 Å and 1 Hf at 2.40 Å. One N lies on a 3-fold site of O, with 1 H at 1.03 Å, 1 Si at 1.70 Å and 2 Hf at 2.17 to 2.29 Å. Those two atoms are 1.03 Å apart.", "largest_force_eV_per_Å": 0.03, "nearest_and_most_shifted_atoms": {"columns": "atom, x, y and z (Å from the defect's middle), Bader charge (e), and initial-state shift (eV; Hf 4f, N 1s, O 1s and Si 2p) from its own site in the perfect crystal, or for one of the defect's own atoms from its reference", "rows": ["H1 -0.060 -0.510 -0.021 +0.44 –", "N2 0.060 0.510 0.021 -1.79 +1.72", "Si3 1.348 0.697 -1.068 +3.16 -0.27", "O4 0.080 -2.539 -0.608 -1.49 +0.15", "Hf5 -2.056 0.727 0.475 +2.70 -0.17", "O6 1.336 -1.405 1.547 -1.48 +0.02", "Hf7 1.287 0.687 1.946 +2.71 -0.16", "O8 -2.016 -1.372 0.872 -1.49 +0.00", "O9 -2.058 -0.530 -1.459 -1.49 -0.10", "O10 2.551 0.732 0.022 -1.48 -0.10", "O11 -0.798 0.704 2.384 -1.49 -0.12", "Si12 1.313 -2.615 0.459 +3.18 +0.05", "O13 1.385 -0.518 -2.157 -1.48 -0.05", "O14 1.313 1.922 -2.130 -1.48 -0.02", "O15 -2.028 1.915 -1.449 -1.48 -0.03", "O16 1.270 2.756 1.516 -1.48 +0.02", "Hf17 4.594 0.698 0.455 +2.73 -0.08"]}, "references": {"N_O(-1)": "One N lies on a 3-fold site of O, with 1 Si at 1.64 Å and 2 Hf at 2.02 to 2.14 Å."}, "primitive_cell_Å": ["3.2906 3.2906 2.9854", "-3.2906 -3.2906 2.9854", "3.2906 -3.2906 -2.9854"], "supercell_matrix": [[3, 1, 1], [-1, 0, 2], [-2, -3, -2]], "nearest_image_Å": 13.7}, "run_times": ["r²SCAN relaxation in VASP, with core levels and a triplet's single point, 2 runs (180 to 181 atoms): 1,528 to 1,623 s each on 16 vCPUs (AMD EPYC, Intel Xeon).", "r²SCAN relaxation of the perfect cell in VASP, with core levels (180 atoms): 632 s on 16 vCPUs (AMD EPYC).", "r²SCAN single point in VASP, and its Bader charges in critic2, 3 runs (180 to 181 atoms): 333 to 599 s each on 16 vCPUs (AMD EPYC, Intel Xeon).", "r²SCAN single points without a core hole and with each, in VASP, from a semilocal warm-up, 4 runs (180 to 181 atoms): 564 to 1,730 s each on 16 vCPUs (AMD EPYC).", "HSE06 single point without a core hole, in VASP, from a semilocal warm-up, 3 runs (180 to 181 atoms): 2,221 to 2,858 s each on 16 vCPUs (AMD EPYC).", "HSE06 single point with a core hole, in VASP, from a semilocal warm-up, 6 runs (180 to 181 atoms): 1,958 to 3,607 s each on 16 vCPUs (AMD EPYC).", "PBEsol single points without a core hole and with each, in VASP, from a semilocal warm-up, 4 runs (180 to 181 atoms): 298 to 1,066 s each on 16 vCPUs (AMD EPYC).", "PBEsol single point without a core hole, in VASP, from a semilocal warm-up (180 atoms): 259 s on 16 vCPUs (AMD EPYC)."]}